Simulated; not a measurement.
{"formula": "AgSnAsTe3", "space_group": "P2_1/m", "property": "electric field gradients and quadrupole couplings", "method": {"name": "r²SCAN+rVV10", "program": "dft", "known_error": "In our tests on 74 crystals, 83 quadrupole couplings of various elements lay typically 10% from the measured ones, and within 25% four times in five, though small ones can be far off."}, "notes": ["The gradients are for atoms at rest. Vzz is the tensor's principal value of largest size. A coupling is the size of eQVzz/h, for the isotope's tabulated quadrupole moment Q (Stone, IAEA, INDC(NDS)-0833, 2021). A site's number counts its element's sites in the structure's order.", "Spin–orbit coupling is left out, which can move the gradients at and beside Sn and Te. In our tests it moved some heavy elements' by next to nothing, and Bi's in Bi₂Se₃ by over half.", "The remaining notes are on the crystal's structure and ground state.", "r²SCAN+rVV10 puts Cu's and Ag's filled d levels too high, so such a compound's gap is typically 0.6 to 1.1 eV too narrow, and can close."], "values": {"sites": {"Ag": {"Vzz_1e21_V_per_m2": -3.59, "asymmetry": 0.4}, "Sn": {"Vzz_1e21_V_per_m2": 7.52, "asymmetry": 0.07}, "As": {"Vzz_1e21_V_per_m2": -3.58, "asymmetry": 0.63, "Vzz_axis": "at 27° to its shortest bond (to Te)", "isotope": "75As", "quadrupole_coupling_size_MHz": 26.9, "highest_NQR_line_MHz": 14.3}, "Te1": {"Vzz_1e21_V_per_m2": -34.0, "asymmetry": 0.5}, "Te2": {"Vzz_1e21_V_per_m2": 29.8, "asymmetry": 0.19}, "Te3": {"Vzz_1e21_V_per_m2": 3.43, "asymmetry": 0.77}}}, "structure": {"cell": {"a": 8.567, "b": 4.177, "c": 9.691, "beta": 102.17}, "sites": [["Ag", "2e", 0.07, 0.25, 0.0906], ["Sn", "2e", 0.2111, 0.25, 0.7796], ["As", "2e", 0.6828, 0.25, 0.6139], ["Te", "2e", 0.1002, 0.25, 0.3812], ["Te", "2e", 0.5656, 0.25, 0.338], ["Te", "2e", 0.7236, 0.25, 0.9823]], "relaxed_in": "r²SCAN+rVV10", "starting_structure": "a calculated one from the Alexandria database"}, "ground_state": {"method": "r²SCAN+rVV10", "program": "dft", "energy_above_hull_meV_per_atom": 70, "magnetic_order": "none"}, "notes_on_the_results": {"notes": ["By Löwdin's projections, As's p orbital along the axis of Vzz holds 1.03 electrons, and the two across it 1.00 each on average. These counts move charge from anions to cations, so they compare only between sites with like neighbours, and to about 0.03 electron. In our tests an imbalance of under 0.2 electron followed the gradient poorly."]}, "run_times": {"this_property": ["r²SCAN+rVV10 single point with electric field gradients (12 atoms, 120 k-points): 10 s on 16 vCPUs (AMD EPYC).", "r²SCAN+rVV10 single point (12 atoms, 120 k-points): 17 s on 16 vCPUs (AMD EPYC).", "Together these used 7.2 vCPU-minutes."]}}